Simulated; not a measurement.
{"formula": "Ti2Ge", "space_group": "P-62m", "property": "plasma frequency and Fermi velocity", "method": {"name": "r²SCAN", "program": "The DFT code and BoltzTraP2 26.3.1", "known_error": "In our tests on 28 metals, its plasma frequencies missed the measured ones by 13% in the median and were mostly too high, most of all in the magnets Fe and FeSn, at 1.7 and 2.6 times the measured."}, "notes": ["BoltzTraP2 interpolated the bands from 294 irreducible k-points. The sums over the Fermi surface are at 300 K, without spin–orbit coupling. The plasma frequency is Drude's, unscreened. All electrons are taken to have one mean free path λ, which isn't calculated. Correlations that make electrons heavier are left out."], "values": {"plasma_frequency_eV": 2.62, "rms_fermi_velocity_1e5_m_per_s": 2.83, "resistivity_times_mean_free_path_1e-16_ohm_m2": 21.1, "lowest_plasma_frequency_eV": 1.57, "highest_plasma_frequency_eV": 3.96, "resistivity_times_mean_free_path_along_best_axis_1e-16_ohm_m2": 9.22, "resistivity_times_mean_free_path_along_worst_axis_1e-16_ohm_m2": 58.9}, "structure": {"cell": {"a": 6.928, "c": 3.517}, "sites": [["Ti", "3f", 0.4032, 0, 0], ["Ti", "3g", 0.7411, 0, 0.5], ["Ge", "1a", 0, 0, 0], ["Ge", "2d", "1/3", "2/3", 0.5]], "relaxed_in": "r²SCAN", "starting_structure": "a calculated one from the Alexandria database"}, "ground_state": {"method": "r²SCAN", "program": "dft", "energy_above_hull_meV_per_atom": 0, "magnetic_order": "none"}, "notes_on_the_results": {"notes": ["The plasma frequency is 1.57 eV in the ab plane and 3.96 along c, with a root mean square of 2.62.", "The resistivity times λ is 58.9 × 10⁻¹⁶ Ω m² in the ab plane and 9.22 along c, with a harmonic mean of 21.1."]}, "run_times": {"this_property": ["r²SCAN single point with band energies, 2 runs (9 atoms, 396 k-points): 20 s (bands at 56 k-points) and 28 s (bands at 140 k-points) on 4 vCPUs (AMD EPYC).", "r²SCAN single point with band energies, 3 runs (9 atoms, 396 k-points): from 12 s to 17 s (both of those: bands at 320 k-points) on 16 vCPUs (AMD EPYC), summing to 45 s.", "BoltzTraP2, band interpolation and Boltzmann transport, 3 runs (9 atoms, 8 bands): from 3 s (294 irreducible k-points) to 4 s (140 irreducible k-points) on 4 vCPUs (AMD EPYC), summing to 11 s.", "Together these used 16 vCPU-minutes."]}}